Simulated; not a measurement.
{"formula": "CaZr4O9", "space_group": "C2/m", "property": "band gap under pressure", "method": {"name": "r²SCAN, from cells of slightly less and more volume with the shape and atoms relaxed, at 0 K", "program": "dft", "known_error": "In our tests of r²SCAN on nine mostly stiff crystals without moments, the gap's dE/d ln V was on average 1.0 eV from the measured one and its dE/dP 7 meV per GPa, though a soft crystal's error per GPa can be many times that."}, "notes": ["The remaining notes are on the crystal's structure and ground state.", "The gap in r²SCAN is typically 20 to 30% too narrow, by our tests."], "caution": "Some of these results are doubtful; see the notes after them.", "values": {"gap_slope_with_pressure_meV_per_GPa": null, "gap_slope_with_log_volume_eV": null, "least_direct_gap_slope_with_log_volume_eV": null, "hydrostatic_bulk_modulus_GPa": 151}, "structure": {"cell": {"a": 32.681, "b": 3.473, "c": 6.134, "beta": 92.28}, "sites": [["Ca", "2a", 0, 0, 0], ["Ca", "2d", 0, 0.5, 0.5], ["Zr", "4i", 0.0873, 0, 0.6688], ["Zr", "4i", 0.1919, 0, 0.3962], ["Zr", "4i", 0.2934, 0, 0.1161], ["Zr", "4i", 0.3951, 0, 0.8257], ["O", "4i", 0.0263, 0, 0.6928], ["O", "4i", 0.0727, 0, 0.0606], ["O", "4i", 0.1286, 0, 0.3949], ["O", "4i", 0.182, 0, 0.7578], ["O", "4i", 0.2301, 0, 0.1196], ["O", "4i", 0.2842, 0, 0.4764], ["O", "4i", 0.3314, 0, 0.8397], ["O", "4i", 0.39, 0, 0.1828], ["O", "4i", 0.4318, 0, 0.5612]], "relaxed_in": "r²SCAN", "starting_structure": "a calculated one from the Alexandria database"}, "ground_state": {"method": "r²SCAN", "program": "dft", "energy_above_hull_meV_per_atom": 102, "band_gap_eV": 2.38, "magnetic_order": "none"}, "notes_on_the_results": {"notes": ["With 2% less and more volume (steps of 0.02 in ln V), and the shape and atoms relaxed, the pressure changes by +3.15 and −2.91 GPa, which is a bulk modulus of 151 GPa. Each 1% of volume changes a by 0.52%, b by 0.31% and c by 0.17%, and the angles too.", "The r²SCAN gap changes by +64 meV when squeezed and by −74 meV when stretched. Those make no single slope. The squeezed side alone gives a dE/d ln V of −3.19 eV and the stretched side −3.70, and neither counts as a result.", "The least direct gap changes by +64 meV when squeezed and by −74 meV when stretched. Those make no single slope. The squeezed side alone gives a dE/d ln V of −3.19 eV and the stretched side −3.70, and neither counts as a result.", "The remaining notes are on the crystal's structure and ground state.", "Another structure of this formula, one from the Materials Project in space group C2/c, lies 98 meV per atom below the crystal."]}, "run_times": {"this_property": ["r²SCAN relaxation in a fixed cell, 9 runs (28 atoms, 144 k-points): from 25 s (4 steps) to 48 s (6 steps) on 16 vCPUs (AMD EPYC), summing to 5.5 min.", "r²SCAN single point with band energies, 3 runs (28 atoms, 49 k-points, bands at 58 k-points): 14 s each on 16 vCPUs (AMD EPYC), summing to 42 s.", "Together these used 99 vCPU-minutes."]}}